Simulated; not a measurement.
{"series": "Mn–Ti pairs in conductors", "what_changes": "the host", "about": "These values are gathered from the members' own records, and the series may have further members that aren't given here. A pair of members is compared in the methods that have both. The methods disagree on it if two put it in opposite orders, each by more than any stated margin, and it's otherwise too close to tell if one is within that margin. Signs are counted likewise. A percentage is null where the mean size is within the margin. Agreement between methods doesn't show that they're right.", "quantities": [{"quantity": "the greatest binding energy among the forms calculated, positive where the two attract, in eV", "methods_and_checks": [{"for": ["Al, with Mn (in place of Al) and Ti (in place of Al)"], "about": "Plane-wave PAW DFT in VASP 6.6.1, at 0 K and with no zero-point energy, in one periodic supercell of the ideal crystal. The learned potential PET-MAD proposed starts, and r²SCAN relaxed them. PBEsol and RPBE are single points on those structures, scaled to each one's own volume, and might themselves prefer others. r²SCAN is corrected to a denser k-mesh, on which the other two ran self-consistently. All three share r²SCAN's correction for elastic images. Against five measured pairs of substitutional metals in Cu and Ag, r²SCAN's mean error is 0.03 eV (29%), and it missed our mark on their differences, so close members may be out of order. It binds six measured pairs with interstitial guests in Nb and Ta 8 to 80% too weakly, which met our mark for two interstitials, and missed it for an interstitial with a substitutional guest. Compounds haven't been checked. In three tests in Al and Cu, a larger cell moved r²SCAN's values by 0.001 to 0.08 eV (2 to 60%)."}, {"for": ["Cu, with Mn (in place of Cu) and Ti (in place of Cu)"], "about": "Plane-wave PAW DFT in VASP 6.6.1, at 0 K and with no zero-point energy, in one periodic supercell of the ideal crystal. The learned potential PET-MAD proposed starts, and r²SCAN relaxed them. PBEsol and RPBE are single points on those structures, scaled to each one's own volume, and might themselves prefer others. All three share r²SCAN's corrections for a denser k-mesh and for elastic images. Against five measured pairs of substitutional metals in Cu and Ag, r²SCAN's mean error is 0.03 eV (29%), and it missed our mark on their differences, so close members may be out of order. It binds six measured pairs with interstitial guests in Nb and Ta 8 to 80% too weakly, which met our mark for two interstitials, and missed it for an interstitial with a substitutional guest. Compounds haven't been checked. In three tests in Al and Cu, a larger cell moved r²SCAN's values by 0.001 to 0.08 eV (2 to 60%)."}], "members": [{"member": "Al, with Mn (in place of Al) and Ti (in place of Al)", "note": "r²SCAN's are 3.92 Å apart. Its own record lists doubts.", "r²SCAN": 0.039, "PBEsol": 0.064, "RPBE": 0.049}, {"member": "Cu, with Mn (in place of Cu) and Ti (in place of Cu)", "note": "r²SCAN's are 3.56 Å apart.", "r²SCAN": 0.039, "PBEsol": 0.044, "RPBE": 0.044}], "agreement": {"margin": 0.02, "all methods": {"on_each_member's_sign": {"agree": 2, "disagree": 0}, "on_each_pair's_order": {"agree": 0, "disagree": 0, "too_close_to_tell": 1}}, "PBEsol against r²SCAN": {"on_each_member's_sign": {"agree": 2, "disagree": 0}, "on_each_pair's_order": {"agree": 0, "disagree": 0, "too_close_to_tell": 1}, "mean_difference": 0.015, "mean_absolute_difference_as_percent_of_the_mean_size": 38.5, "mean_absolute_difference_in_changes_between_members_as_percent_of_their_mean_size": null}, "RPBE against r²SCAN": {"on_each_member's_sign": {"agree": 2, "disagree": 0}, "on_each_pair's_order": {"agree": 0, "disagree": 0, "too_close_to_tell": 1}, "mean_difference": 0.0075, "mean_absolute_difference_as_percent_of_the_mean_size": 19.2, "mean_absolute_difference_in_changes_between_members_as_percent_of_their_mean_size": null}}}, {"quantity": "the binding energy of the closest form calculated (r²SCAN's lowest of any within 0.15 Å of the least distance), positive where the two attract, in eV", "methods_and_checks": [{"for": ["Al, with Mn (in place of Al) and Ti (in place of Al)"], "about": "Plane-wave PAW DFT in VASP 6.6.1, at 0 K and with no zero-point energy, in one periodic supercell of the ideal crystal. The learned potential PET-MAD proposed starts, and r²SCAN relaxed them. PBEsol and RPBE are single points on those structures, scaled to each one's own volume, and might themselves prefer others. r²SCAN is corrected to a denser k-mesh, on which the other two ran self-consistently. All three share r²SCAN's correction for elastic images. Against five measured pairs of substitutional metals in Cu and Ag, r²SCAN's mean error is 0.03 eV (29%), and it missed our mark on their differences, so close members may be out of order. It binds six measured pairs with interstitial guests in Nb and Ta 8 to 80% too weakly, which met our mark for two interstitials, and missed it for an interstitial with a substitutional guest. Compounds haven't been checked. In three tests in Al and Cu, a larger cell moved r²SCAN's values by 0.001 to 0.08 eV (2 to 60%)."}, {"for": ["Cu, with Mn (in place of Cu) and Ti (in place of Cu)"], "about": "Plane-wave PAW DFT in VASP 6.6.1, at 0 K and with no zero-point energy, in one periodic supercell of the ideal crystal. The learned potential PET-MAD proposed starts, and r²SCAN relaxed them. PBEsol and RPBE are single points on those structures, scaled to each one's own volume, and might themselves prefer others. All three share r²SCAN's corrections for a denser k-mesh and for elastic images. Against five measured pairs of substitutional metals in Cu and Ag, r²SCAN's mean error is 0.03 eV (29%), and it missed our mark on their differences, so close members may be out of order. It binds six measured pairs with interstitial guests in Nb and Ta 8 to 80% too weakly, which met our mark for two interstitials, and missed it for an interstitial with a substitutional guest. Compounds haven't been checked. In three tests in Al and Cu, a larger cell moved r²SCAN's values by 0.001 to 0.08 eV (2 to 60%)."}], "members": [{"member": "Al, with Mn (in place of Al) and Ti (in place of Al)", "note": "r²SCAN's are 2.89 Å apart. Its own record lists doubts.", "r²SCAN": -0.098, "PBEsol": -0.088, "RPBE": -0.088}, {"member": "Cu, with Mn (in place of Cu) and Ti (in place of Cu)", "note": "r²SCAN's are 2.67 Å apart.", "r²SCAN": -0.09, "PBEsol": -0.006, "RPBE": -0.014}], "agreement": {"margin": 0.02, "all methods": {"on_each_member's_sign": {"agree": 1, "disagree": 0, "too_close_to_tell": 1}, "on_each_pair's_order": {"agree": 0, "disagree": 0, "too_close_to_tell": 1}}, "PBEsol against r²SCAN": {"on_each_member's_sign": {"agree": 1, "disagree": 0, "too_close_to_tell": 1}, "on_each_pair's_order": {"agree": 0, "disagree": 0, "too_close_to_tell": 1}, "mean_difference": 0.047, "mean_absolute_difference_as_percent_of_the_mean_size": 50.0, "mean_absolute_difference_in_changes_between_members_as_percent_of_their_mean_size": null}, "RPBE against r²SCAN": {"on_each_member's_sign": {"agree": 1, "disagree": 0, "too_close_to_tell": 1}, "on_each_pair's_order": {"agree": 0, "disagree": 0, "too_close_to_tell": 1}, "mean_difference": 0.043, "mean_absolute_difference_as_percent_of_the_mean_size": 45.7, "mean_absolute_difference_in_changes_between_members_as_percent_of_their_mean_size": null}}}]}